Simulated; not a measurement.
{"formula": "La6SiBi2Te3", "space_group": "C2/m", "property": "electric field gradients and quadrupole couplings", "method": {"name": "r²SCAN+rVV10", "program": "dft", "known_error": "In our tests on 74 crystals, 83 quadrupole couplings of various elements lay typically 10% from the measured ones, and within 25% four times in five, though small ones can be far off."}, "notes": ["The gradients are for atoms at rest. Vzz is the tensor's principal value of largest size. A coupling is the size of eQVzz/h, for the isotope's tabulated quadrupole moment Q (Stone, IAEA, INDC(NDS)-0833, 2021, and for Bi arXiv:2503.19488). A site's number counts its element's sites in the structure's order. The gradients are calculated with harder PAW data than usual, which can change the gradients at elements other than Bi by about a tenth.", "Spin–orbit coupling is left out, which can move the gradients at and beside Bi and Te. In our tests it moved some heavy elements' by next to nothing, and Bi's in Bi₂Se₃ by over half."], "caution": "Some of these results are doubtful; see the notes after them.", "structure": {"cell": {"a": 19.999, "b": 4.576, "c": 9.213, "beta": 103.16}, "sites": [["La", "4i", 0.1565, 0, 0.0794], ["La", "4i", 0.1662, 0, 0.5823], ["La", "4i", 0.4993, 0, 0.2268], ["Si", "2a", 0, 0, 0], ["Bi", "4i", 0.3334, 0, 0.6657], ["Te", "2c", 0, 0, 0.5], ["Te", "4i", 0.3301, 0, 0.165]], "relaxed_in": "r²SCAN+rVV10", "starting_structure": "a calculated one from the Alexandria database"}, "values": {"sites": {"La1": {"Vzz_1e21_V_per_m2": -1.49, "asymmetry": 0.32, "isotope": "139La", "quadrupole_coupling_size_MHz": 7.41, "highest_NQR_line_MHz": 1.57}, "La2": {"Vzz_1e21_V_per_m2": -0.21, "asymmetry": 0.11, "isotope": "139La", "quadrupole_coupling_size_MHz": 1.04, "highest_NQR_line_MHz": 0.223}, "La3": {"Vzz_1e21_V_per_m2": 1.63, "asymmetry": 0.62, "isotope": "139La", "quadrupole_coupling_size_MHz": 8.11, "highest_NQR_line_MHz": 1.67}, "Si": {"Vzz_1e21_V_per_m2": 0.41, "asymmetry": 0.19}, "Bi": {"Vzz_1e21_V_per_m2": 4.25, "asymmetry": 0.16, "Vzz_axis": "at 55° to its shortest bond (to La)", "isotope": "209Bi", "quadrupole_coupling_size_MHz": 43.4, "highest_NQR_line_MHz": 7.21}, "Te1": {"Vzz_1e21_V_per_m2": -3.76, "asymmetry": 0.03}, "Te2": {"Vzz_1e21_V_per_m2": -1.99, "asymmetry": 0.83}}}, "ground_state": {"method": "r²SCAN+rVV10", "program": "dft", "energy_above_hull_meV_per_atom": 14, "magnetic_order": "none"}, "notes_on_the_results": {"notes": ["By Löwdin's projections, Bi's p orbital along the axis of Vzz holds 1.29 electrons, and the two across it 1.28 each on average. These counts move charge from anions to cations, so they compare only between sites with like neighbours, and to about 0.03 electron. In our tests an imbalance of under 0.2 electron followed the gradient poorly.", "At La1, La2, La3, Si, Te1 and Te2, a coarser mesh of k-points may change the gradient by up to a quarter, or by 0.04 × 10²¹ V/m² where it is small.", "Where the asymmetry is near 1, Vzz's sign and axis say little."]}, "run_times": {"this_property": ["r²SCAN+rVV10 single point with electric field gradients, 2 runs (12 atoms, 800 eV cutoff): 70 s (240 k-points) and 1.9 min (576 k-points) on 16 vCPUs (AMD EPYC).", "r²SCAN+rVV10 single point (12 atoms, 240 k-points): 30 s on 16 vCPUs (AMD EPYC).", "Together these used 58 vCPU-minutes."]}}